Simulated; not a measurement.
{"material": "Pd₂Ga on 3C-SiC(001)", "family": "contacts to silicon carbide", "design": {"semiconductor": "3C-SiC", "face": "(001)", "contact": "Pd2Ga"}, "name": "Pd₂Ga on 3C-SiC(001)", "semiconductor": "3C-SiC", "semiconductor_face": "(001)", "contact": "Pd2Ga", "contact_structure": "relaxed from COD 8102983", "contact_space_group": "Pnma", "spin": "none, so any magnetic order is left out", "terminating_element": null, "segregated_element": null, "method": "Periodic cells of alternating semiconductor and contact, each with two interfaces and its own orientation of the contact, which takes the strain. The learned potential PET-MAD chose each cell's endings and arrangement. Our DFT code then relaxed all but the semiconductor's middle in r²SCAN (PAW, 480 eV). A barrier joins r²SCAN's Fermi level to the bulk's HSE06 band edges through the electrostatic potential in that middle, with spin–orbit coupling in the valence edge. It and the interface energy are means of the cell's two interfaces. The interface energy is against the bulk semiconductor and the strained contact, whose strain energy is the learned potential's, at the chemical potentials given, which are in the middle of any range that is left free, and against the pure element for any added atoms. That with no reservoir has each cell at the potentials that favour it least, of those that the two crystals allow. A relaxation has settled once its forces are under 0.12 eV/Å and the next step promises under 0.03 eV, or once they are under 0.35 eV/Å and two steps have gained under 0.03 eV.", "check_against_measurements": {"summary": "This method failed its comparison with measurements on such contacts. Against 8 published barriers of cleanly laid or reacted contacts on bare 6H-SiC, it was 0.39 eV off (root mean square), and 0.18 eV too high on average. Seven more, on oxygen-covered 3C-SiC, were 0.71 eV too low. Over all 15, the difference between two contacts was 0.51 eV off, which is worse than the 0.41 eV of predicting none, and had the right sign in only 12 of 23 pairs that differ by 0.2 eV or more. Most compounds, and interface energies, are unchecked. The calculated gaps are 0.11 to 0.14 eV under the measured ones in Hara's thesis (Kyoto University). So these values are this method's, and aren't known to be a real contact's.", "properties": {}}, "notes": ["with one cell, the barrier is that of the arrangement found, and another search could give a different one", "every interface is clean and at 0 K; the search lets the outer 3 to 4 Å of each crystal mix, which for a reactive metal can take up most or all of the contact, as that may be only 11 Å thick", "the search is short and can miss the lowest arrangement, and the barriers have no image lowering or band bending", "the k-mesh is shifted to leave out the zone's centre, so states at a band's very edge aren't sampled; a negative barrier means that the Fermi level lies in the band, and its size is rough", "VASP supplied the band edges' small steps from the k-mesh to the true extrema, and the spin–orbit shift"], "electron_barrier_eV": 0.79, "hole_barrier_eV": 1.43, "hse06_band_gap_eV": 2.22, "interface_energy_J_per_m2": 1.4, "interface_energy_with_no_reservoir_J_per_m2": 1.99, "values_are": "means over the cells", "cells_without_a_result": 0, "barrier_standard_error_eV": 0.27, "barrier_standard_error_is": "from the 0.27 eV by which such a contact's cells usually scatter", "chemical_potentials_against_the_elements_eV": {"Si": -0.36, "C": -0.36, "Pd": -0.49, "Ga": -0.98}, "cells": [{"contact_face": "(001)", "contact_strains_percent": [4.9, -6.1], "area_angstrom2": 66.3, "formula": "C63Ga24Pd53Si70", "electron_barrier_eV": 0.79, "hole_barrier_eV": 1.43, "interface_energy_J_per_m2": 1.4, "k_mesh": [4, 4, 1], "largest_force_eV_per_angstrom": 0.069, "relaxation_settled": true, "thickest_mixed_layer_angstrom": 0.0, "contact_atoms": 77, "contact_atoms_over_3.6_angstrom_from_the_semiconductors": 57, "structure_from_the_learned_potential": {"lattice_angstrom": [[3.079, 6.157, 0.0], [-9.236, 3.079, 0.0], [4.122, 0.826, 38.914]], "species": ["Ga", "Ga", "Ga", "Pd", "Pd", "Pd", "Pd", "Pd", "Ga", "Ga", "Ga", "Pd", "Pd", "Pd", "Pd", "Pd", "Pd", "Pd", "Si", "Si", "Si", "Si", "Si", "Si", "Si", "C", "C", "C", "C", "C", "C", "C", "Si", "Si", "Si", "Si", "Si", "Si", "Si", "C", "C", "C", "C", "C", "C", "C", "Si", "Si", "Si", "Si", "Si", "Si", "Si", "C", "C", "C", "C", "C", "C", "C", "Si", "Si", "Si", "Si", "Si", "Si", "Si", "C", "C", "C", "C", "C", "C", "C", "Si", "Si", "Si", "Si", "Si", "Si", "Si", "C", "C", "C", "C", "C", "C", "C", "Si", "Si", "Si", "Si", "Si", "Si", "Si", "C", "C", "C", "C", "C", "C", "C", "Si", "Si", "Si", "Si", "Si", "Si", "Si", "C", "C", "C", "C", "C", "C", "C", "Si", "Si", "Si", "Si", "Si", "Si", "Si", "C", "C", "C", "C", "C", "C", "C", "Si", "Si", "Si", "Si", "Si", "Si", "Si", "C", "C", "C", "C", "C", "C", "C", "Si", "Si", "Si", "Si", "Si", "Si", "Si", "Pd", "Pd", "Pd", "Pd", "Pd", "Pd", "Pd", "Ga", "Ga", "Pd", "Ga", "Pd", "Ga", "Pd", "Pd", "Ga", "Ga", "Pd", "Pd", "Pd", "Pd", "Pd", "Pd", "Ga", "Ga", "Ga", "Pd", "Pd", "Pd", "Pd", "Pd", "Pd", "Ga", "Ga", "Ga", "Pd", "Pd", "Pd", "Pd", "Pd", "Pd", "Ga", "Ga", "Ga", "Pd", "Pd", "Pd", "Pd", "Pd", "Pd", "Ga", "Ga", "Ga", "Pd", "Pd", "Pd", "Pd", "Pd", "Pd"], "cartesian_positions_angstrom": [[-2.464, 7.614, -15.108], [-6.572, 6.829, -15.115], [-1.465, 2.601, -14.952], [-6.132, 4.245, -15.018], [-2.099, 5.095, -14.724], [2.081, 6.323, -14.587], [0.94, 2.465, -13.968], [-4.45, 6.391, -13.905], [-4.201, 3.608, -13.631], [-7.817, 2.969, -13.523], [-0.159, 6.079, -13.504], [-2.884, 2.023, -12.224], [-2.832, 7.838, -12.207], [-6.311, 7.515, -12.188], [-6.182, 4.674, -12.169], [-0.137, 4.066, -12.096], [-2.982, 5.005, -12.019], [-0.173, 1.191, -11.976], [-4.601, 7.684, -10.497], [-4.47, 1.581, -10.385], [-4.627, 4.649, -10.382], [1.459, 4.597, -10.389], [-7.717, 4.624, -10.385], [-1.508, 4.606, -10.294], [-1.625, 1.549, -10.251], [-7.695, 3.057, -9.32], [-4.617, 6.189, -9.294], [-4.602, 3.106, -9.272], [-1.507, 6.184, -9.265], [1.524, 3.073, -9.258], [1.507, 6.126, -9.244], [-1.546, 3.089, -9.187], [-6.16, 3.08, -8.206], [-6.151, 9.215, -8.197], [-6.156, 6.166, -8.193], [-3.077, 6.183, -8.196], [-3.093, 3.1, -8.14], [0.007, 3.074, -8.141], [-0.003, 6.154, -8.138], [-6.158, 4.62, -7.106], [-3.078, 7.71, -7.096], [-6.155, 7.694, -7.09], [0.003, 1.519, -7.088], [-3.082, 4.647, -7.083], [-3.084, 1.547, -7.068], [-0.002, 4.615, -7.06], [-7.692, 4.612, -5.998], [-4.616, 7.699, -5.997], [-4.624, 4.627, -5.997], [-1.536, 1.536, -5.988], [-4.625, 1.546, -5.987], [1.545, 4.617, -5.986], [-1.545, 4.624, -5.982], [-1.54, 3.079, -4.901], [-1.542, 6.163, -4.898], [-7.695, 6.153, -4.904], [1.541, 6.156, -4.898], [-4.62, 3.086, -4.903], [-4.62, 6.161, -4.903], [-7.694, 3.079, -4.903], [0.0, 0.0, -3.81], [0.0, 3.079, -3.81], [-6.157, 3.079, -3.81], [-6.157, 6.157, -3.81], [0.0, 6.157, -3.81], [-3.079, 3.079, -3.81], [-3.079, 6.157, -3.81], [0.0, 1.539, -2.721], [0.0, 4.618, -2.721], [-6.157, 4.618, -2.721], [-6.157, 7.696, -2.721], [-3.079, 1.539, -2.721], [-3.079, 4.618, -2.721], [-3.079, 7.696, -2.721], [-4.618, 7.696, -1.633], [-7.696, 4.618, -1.633], [-4.618, 1.539, -1.633], [-4.618, 4.618, -1.633], [1.539, 4.618, -1.633], [-1.539, 1.539, -1.633], [-1.539, 4.618, -1.633], [-7.696, 3.079, -0.544], [-7.696, 6.157, -0.544], [-4.618, 3.079, -0.544], [-4.618, 6.157, -0.544], [1.539, 6.157, -0.544], [-1.539, 3.079, -0.544], [-1.539, 6.157, -0.544], [-3.079, 6.157, 0.544], [-6.157, 3.079, 0.544], [0.0, 6.157, 0.544], [-3.079, 3.079, 0.544], [-6.157, 6.157, 0.544], [0.0, 0.0, 0.544], [0.0, 3.079, 0.544], [-3.079, 7.696, 1.633], [-6.157, 4.618, 1.633], [-3.079, 1.539, 1.633], [-3.079, 4.618, 1.633], [-6.157, 7.696, 1.633], [0.0, 1.539, 1.633], [0.0, 4.618, 1.633], [-1.539, 4.618, 2.721], [-4.618, 1.539, 2.721], [1.539, 4.618, 2.721], [-1.539, 1.539, 2.721], [-4.618, 4.618, 2.721], [-4.618, 7.696, 2.721], [-7.696, 4.618, 2.721], [-1.539, 6.157, 3.81], [-4.618, 3.079, 3.81], [1.539, 6.157, 3.81], [-1.539, 3.079, 3.81], [-4.618, 6.157, 3.81], [-7.696, 3.079, 3.81], [1.539, 3.079, 3.81], [0.0, 3.069, 4.894], [0.001, 6.154, 4.899], [-6.156, 6.153, 4.902], [-0.001, -0.008, 4.902], [-3.079, 3.081, 4.895], [-3.077, 6.162, 4.898], [-6.157, 3.082, 4.902], [-3.078, 4.624, 5.986], [0.001, 4.603, 5.982], [-3.077, 7.702, 5.996], [-3.078, 1.544, 5.986], [-0.003, 1.531, 5.993], [-6.154, 7.687, 6.002], [-6.159, 4.619, 6.006], [-1.535, 4.611, 7.066], [1.529, 4.586, 7.079], [-1.545, 1.533, 7.077], [-4.609, 1.551, 7.079], [-4.607, 4.632, 7.083], [-7.708, 4.605, 7.09], [-4.609, 7.695, 7.091], [-1.517, 6.152, 8.138], [1.525, 6.134, 8.138], [-1.548, 3.079, 8.169], [-4.602, 3.101, 8.173], [-4.607, 6.168, 8.192], [-7.692, 3.072, 8.196], [1.515, 3.047, 8.198], [-6.181, 9.136, 9.235], [-3.033, 6.169, 9.248], [0.005, 6.131, 9.271], [-6.162, 6.121, 9.278], [-3.07, 3.108, 9.297], [-0.039, 3.049, 9.312], [-6.138, 3.176, 9.282], [-2.606, 7.766, 10.902], [-2.98, 1.522, 11.031], [-6.578, 7.647, 11.021], [-0.351, 1.359, 10.979], [-0.188, 4.63, 11.087], [-2.936, 4.696, 11.105], [-5.921, 4.667, 11.178], [-4.448, 6.626, 12.005], [1.121, 2.743, 12.274], [-7.73, 2.964, 12.427], [-3.887, 3.133, 12.781], [-1.385, 2.846, 13.184], [2.232, 6.072, 13.367], [-2.491, 7.698, 13.61], [-6.36, 6.7, 13.649], [-1.521, 5.306, 13.407], [-6.093, 4.073, 13.939], [-8.469, 4.658, 14.57], [-3.964, 5.474, 14.21], [0.142, 6.927, 14.235], [-4.692, 8.211, 15.21], [-3.774, 3.059, 15.362], [0.428, 4.272, 14.902], [-1.352, 2.465, 15.865], [-6.621, 6.565, 16.102], [-2.427, 7.51, 16.114], [2.136, 6.115, 16.218], [-6.131, 4.087, 16.407], [-1.926, 5.054, 16.141], [0.762, 2.208, 17.362], [-4.348, 6.271, 17.234], [-3.264, 1.115, 17.295], [-8.021, 2.805, 17.667], [-3.889, 3.884, 17.721], [0.238, 4.816, 17.503], [-1.589, 3.162, 18.412], [-6.687, 7.281, 18.505], [-5.676, 2.156, 18.496], [-1.039, 0.612, 19.062], [-6.211, 4.715, 19.155], [-2.116, 5.727, 18.96], [0.722, 2.276, 19.978], [-4.416, 6.413, 19.848], [-3.389, 1.262, 19.841], [-7.928, 2.714, 20.239], [-3.845, 3.706, 20.222], [0.282, 4.762, 20.09], [-1.471, 2.487, 21.233], [-6.636, 6.595, 21.301], [-2.514, 7.619, 21.235], [2.197, 5.99, 21.55], [-6.065, 3.924, 21.66], [-1.927, 4.984, 21.384], [-8.372, 4.583, 22.562], [-4.262, 5.617, 22.288], [-0.122, 6.636, 22.286], [-4.798, 8.184, 23.006], [-3.748, 3.049, 22.95], [0.342, 4.056, 22.849]]}, "structure_relaxed_in_r2scan": {"lattice_angstrom": [[3.079, 6.157, 0.0], [-9.236, 3.079, 0.0], [4.115, 0.8, 38.907]], "species": ["Ga", "Ga", "Ga", "Pd", "Pd", "Pd", "Pd", "Pd", "Ga", "Ga", "Ga", "Pd", "Pd", "Pd", "Pd", "Pd", "Pd", "Pd", "Si", "Si", "Si", "Si", "Si", "Si", "Si", "C", "C", "C", "C", "C", "C", "C", "Si", "Si", "Si", "Si", "Si", "Si", "Si", "C", "C", "C", "C", "C", "C", "C", "Si", "Si", "Si", "Si", "Si", "Si", "Si", "C", "C", "C", "C", "C", "C", "C", "Si", "Si", "Si", "Si", "Si", "Si", "Si", "C", "C", "C", "C", "C", "C", "C", "Si", "Si", "Si", "Si", "Si", "Si", "Si", "C", "C", "C", "C", "C", "C", "C", "Si", "Si", "Si", "Si", "Si", "Si", "Si", "C", "C", "C", "C", "C", "C", "C", "Si", "Si", "Si", "Si", "Si", "Si", "Si", "C", "C", "C", "C", "C", "C", "C", "Si", "Si", "Si", "Si", "Si", "Si", "Si", "C", "C", "C", "C", "C", "C", "C", "Si", "Si", "Si", "Si", "Si", "Si", "Si", "C", "C", "C", "C", "C", "C", "C", "Si", "Si", "Si", "Si", "Si", "Si", "Si", "Pd", "Pd", "Pd", "Pd", "Pd", "Pd", "Pd", "Ga", "Ga", "Pd", "Ga", "Pd", "Ga", "Pd", "Pd", "Ga", "Ga", "Pd", "Pd", "Pd", "Pd", "Pd", "Pd", "Ga", "Ga", "Ga", "Pd", "Pd", "Pd", "Pd", "Pd", "Pd", "Ga", "Ga", "Ga", "Pd", "Pd", "Pd", "Pd", "Pd", "Pd", "Ga", "Ga", "Ga", "Pd", "Pd", "Pd", "Pd", "Pd", "Pd", "Ga", "Ga", "Ga", "Pd", "Pd", "Pd", "Pd", "Pd", "Pd"], "cartesian_positions_angstrom": [[-2.456, 7.625, -15.041], [-6.606, 6.825, -15.065], [-1.504, 2.604, -14.912], [-6.139, 4.27, -15.016], [-2.083, 5.115, -14.733], [2.104, 6.344, -14.586], [0.872, 2.424, -13.996], [-4.458, 6.349, -13.93], [-4.234, 3.597, -13.586], [-7.797, 2.954, -13.51], [-0.131, 6.051, -13.487], [-2.918, 1.991, -12.184], [-2.827, 7.824, -12.262], [-6.268, 7.512, -12.19], [-6.227, 4.682, -12.189], [-0.109, 4.039, -12.07], [-2.983, 5.019, -12.033], [-0.148, 1.168, -11.971], [-4.586, 7.689, -10.47], [-4.532, 1.564, -10.372], [-4.646, 4.642, -10.385], [1.497, 4.602, -10.374], [-7.7, 4.626, -10.356], [-1.52, 4.601, -10.293], [-1.592, 1.553, -10.249], [-7.692, 3.057, -9.3], [-4.616, 6.182, -9.288], [-4.602, 3.096, -9.271], [-1.511, 6.175, -9.259], [1.525, 3.081, -9.245], [1.513, 6.133, -9.241], [-1.545, 3.088, -9.183], [-6.156, 3.076, -8.197], [-6.148, 9.218, -8.192], [-6.152, 6.167, -8.186], [-3.081, 6.176, -8.192], [-3.094, 3.096, -8.141], [0.008, 3.076, -8.138], [-0.002, 6.153, -8.139], [-6.156, 4.618, -7.097], [-3.075, 7.703, -7.088], [-6.154, 7.696, -7.082], [0.004, 1.522, -7.082], [-3.082, 4.641, -7.078], [-3.082, 1.544, -7.066], [-0.002, 4.617, -7.056], [-7.691, 4.613, -5.996], [-4.615, 7.698, -5.995], [-4.623, 4.626, -5.994], [-1.536, 1.536, -5.988], [-4.623, 1.543, -5.986], [1.545, 4.618, -5.985], [-1.545, 4.623, -5.981], [-1.54, 3.078, -4.9], [-1.541, 6.161, -4.896], [-7.695, 6.154, -4.901], [1.541, 6.156, -4.896], [-4.619, 3.084, -4.901], [-4.619, 6.16, -4.901], [-7.694, 3.078, -4.901], [0.0, 0.0, -3.81], [0.0, 3.079, -3.81], [-6.157, 3.079, -3.81], [-6.157, 6.157, -3.81], [0.0, 6.157, -3.81], [-3.079, 3.079, -3.81], [-3.079, 6.157, -3.81], [0.0, 1.539, -2.721], [0.0, 4.618, -2.721], [-6.157, 4.618, -2.721], [-6.157, 7.696, -2.721], [-3.079, 1.539, -2.721], [-3.079, 4.618, -2.721], [-3.079, 7.696, -2.721], [-4.618, 7.696, -1.633], [-7.696, 4.618, -1.633], [-4.618, 1.539, -1.633], [-4.618, 4.618, -1.633], [1.539, 4.618, -1.633], [-1.539, 1.539, -1.633], [-1.539, 4.618, -1.633], [-7.696, 3.079, -0.544], [-7.696, 6.157, -0.544], [-4.618, 3.079, -0.544], [-4.618, 6.157, -0.544], [1.539, 6.157, -0.544], [-1.539, 3.079, -0.544], [-1.539, 6.157, -0.544], [-3.079, 6.157, 0.544], [-6.157, 3.079, 0.544], [0.0, 6.157, 0.544], [-3.079, 3.079, 0.544], [-6.157, 6.157, 0.544], [0.0, 0.0, 0.544], [0.0, 3.079, 0.544], [-3.079, 7.696, 1.633], [-6.157, 4.618, 1.633], [-3.079, 1.539, 1.633], [-3.079, 4.618, 1.633], [-6.157, 7.696, 1.633], [0.0, 1.539, 1.633], [0.0, 4.618, 1.633], [-1.539, 4.618, 2.721], [-4.618, 1.539, 2.721], [1.539, 4.618, 2.721], [-1.539, 1.539, 2.721], [-4.618, 4.618, 2.721], [-4.618, 7.696, 2.721], [-7.696, 4.618, 2.721], [-1.539, 6.157, 3.81], [-4.618, 3.079, 3.81], [1.539, 6.157, 3.81], [-1.539, 3.079, 3.81], [-4.618, 6.157, 3.81], [-7.696, 3.079, 3.81], [1.539, 3.079, 3.81], [-0.001, 3.071, 4.895], [-0.001, 6.155, 4.9], [-6.156, 6.154, 4.901], [-0.002, -0.006, 4.9], [-3.079, 3.079, 4.897], [-3.076, 6.16, 4.899], [-6.156, 3.079, 4.902], [-3.078, 4.621, 5.982], [-0.002, 4.605, 5.978], [-3.075, 7.699, 5.993], [-3.08, 1.542, 5.984], [-0.005, 1.531, 5.985], [-6.152, 7.689, 5.994], [-6.157, 4.616, 5.996], [-1.539, 4.611, 7.068], [1.531, 4.598, 7.069], [-1.545, 1.531, 7.075], [-4.61, 1.547, 7.082], [-4.607, 4.624, 7.08], [-7.708, 4.607, 7.076], [-4.61, 7.694, 7.086], [-1.524, 6.148, 8.142], [1.527, 6.139, 8.135], [-1.548, 3.074, 8.164], [-4.601, 3.094, 8.173], [-4.611, 6.161, 8.178], [-7.695, 3.075, 8.18], [1.522, 3.054, 8.166], [-6.173, 9.162, 9.232], [-3.053, 6.169, 9.245], [0.007, 6.123, 9.267], [-6.168, 6.116, 9.25], [-3.07, 3.076, 9.302], [-0.018, 3.068, 9.277], [-6.153, 3.161, 9.262], [-2.599, 7.775, 10.92], [-2.946, 1.485, 11.077], [-6.579, 7.638, 11.004], [-0.303, 1.415, 10.992], [-0.212, 4.609, 11.087], [-2.95, 4.675, 11.118], [-6.02, 4.658, 11.189], [-4.47, 6.61, 11.914], [1.088, 2.822, 12.331], [-7.77, 2.914, 12.462], [-3.88, 3.082, 12.771], [-1.395, 2.862, 13.223], [2.236, 6.097, 13.441], [-2.496, 7.689, 13.623], [-6.325, 6.721, 13.648], [-1.475, 5.34, 13.336], [-6.09, 4.06, 13.904], [-8.438, 4.692, 14.576], [-3.93, 5.431, 14.062], [0.131, 6.938, 14.291], [-4.681, 8.231, 15.226], [-3.768, 3.106, 15.37], [0.453, 4.291, 14.902], [-1.354, 2.477, 15.871], [-6.62, 6.594, 16.114], [-2.414, 7.533, 16.124], [2.143, 6.145, 16.241], [-6.142, 4.122, 16.381], [-1.924, 5.09, 16.119], [0.752, 2.23, 17.38], [-4.351, 6.286, 17.233], [-3.267, 1.116, 17.307], [-8.02, 2.846, 17.678], [-3.912, 3.912, 17.733], [0.231, 4.828, 17.485], [-1.615, 3.185, 18.4], [-6.684, 7.31, 18.507], [-5.682, 2.176, 18.49], [-1.029, 0.652, 19.097], [-6.212, 4.734, 19.169], [-2.138, 5.74, 18.981], [0.728, 2.304, 20.006], [-4.433, 6.443, 19.841], [-3.392, 1.278, 19.838], [-7.919, 2.715, 20.253], [-3.85, 3.693, 20.236], [0.279, 4.77, 20.071], [-1.47, 2.505, 21.282], [-6.635, 6.601, 21.331], [-2.498, 7.618, 21.259], [2.213, 5.975, 21.548], [-6.066, 3.911, 21.662], [-1.923, 4.973, 21.382], [-8.369, 4.581, 22.552], [-4.25, 5.623, 22.259], [-0.1, 6.623, 22.26], [-4.791, 8.191, 23.024], [-3.772, 3.03, 22.978], [0.34, 4.053, 22.892]]}}], "notes_on_the_results": {"notes": ["the search could add or remove atoms at the chemical potentials given, as if from a reservoir, and the interface energy includes what that gained; had the two crystals been their only source, with pure elements left over, the same cells would give 1.99 J/m², or less if those elements reacted in turn"]}, "run_times": ["structure search with the learned potential PET-MAD (210 atoms): 853 s on 16 vCPUs (AMD EPYC).", "r²SCAN relaxation in our DFT code (210 atoms): 196 s on 16 vCPUs (AMD EPYC).", "r²SCAN single point in our DFT code (210 atoms): 1,284 s on 16 vCPUs (AMD EPYC)."]}